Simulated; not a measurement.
{"series": "Ions by the loss of X from TiX2, in the gas", "what_changes": "the ligand X", "about": "These values are gathered from the members' own records, and the series may have further members that aren't given here. A pair of members is compared in the methods that have both. The methods disagree on it if two put it in opposite orders, each by more than any stated margin, and it's otherwise too close to tell if one is within that margin. Signs are counted likewise. A percentage is null where the mean size is within the margin. Agreement between methods doesn't show that they're right.", "quantities": [{"quantity": "the threshold at 0 K of dissociative attachment, with the electron on what is lost, in eV", "methods_and_checks": ["A threshold is the least energy that an electron has to bring for the parts at rest, with no barrier or resonance calculated, and a negative one means that the step gives out energy. Single points in PySCF, in a triple-zeta basis with diffuse functions (quadruple zeta for CCSD(T)), on ωB97X-D3(BJ) structures, with a shared spin–orbit shift and, unless the value is vertical, zero-point energy. A member may never have been made. Each ion has the lowest form that any start reached. Other isomers weren't searched for, and may lie lower. Thresholds of attachment aren't checked against measurements."], "members": [{"member": "e⁻ + TiCp2 → TiCp + Cp⁻ (X = Cp)", "note": "The doublet of TiCp lies too close to its quartet to be sure of its spin.", "ωB97M-V": 3.09, "PBE0-D3(BJ)": 3.0, "r²SCAN-D4": 2.99, "B2GP-PLYP-D3(BJ)": 3.06}, {"member": "e⁻ + TiH2 → TiH + H⁻ (X = H)", "ωB97M-V": 1.99, "PBE0-D3(BJ)": 1.96, "r²SCAN-D4": 1.91, "B2GP-PLYP-D3(BJ)": 2.14, "CCSD(T)": 2.07}, {"member": "e⁻ + TiMe2 → TiMe + CH3⁻ (X = Me)", "ωB97M-V": 2.66, "PBE0-D3(BJ)": 2.67, "r²SCAN-D4": 2.67, "B2GP-PLYP-D3(BJ)": 2.71, "CCSD(T)": 2.75}, {"member": "e⁻ + TiF2 → TiF + F⁻ (X = F)", "ωB97M-V": 3.06, "PBE0-D3(BJ)": 3.04, "r²SCAN-D4": 3.16, "B2GP-PLYP-D3(BJ)": 3.1, "CCSD(T)": 3.24}, {"member": "e⁻ + TiBr2 → TiBr + Br⁻ (X = Br)", "ωB97M-V": 1.06, "PBE0-D3(BJ)": 1.05, "r²SCAN-D4": 1.04, "B2GP-PLYP-D3(BJ)": 1.2, "CCSD(T)": 1.24}, {"member": "e⁻ + TiI2 → TiI + I⁻ (X = I)", "ωB97M-V": 0.59, "PBE0-D3(BJ)": 0.61, "r²SCAN-D4": 0.56, "B2GP-PLYP-D3(BJ)": 0.8, "CCSD(T)": 0.77}, {"member": "e⁻ + Ti(NH2)2 → Ti(NH2) + NH2⁻ (X = NH2, amido)", "ωB97M-V": 3.36, "PBE0-D3(BJ)": 3.39, "r²SCAN-D4": 3.43, "B2GP-PLYP-D3(BJ)": 3.42, "CCSD(T)": 3.48}, {"member": "e⁻ + Ti(NMe2)2 → Ti(NMe2) + NMe2⁻ (X = NMe2, dimethylamido)", "note": "The doublet of Ti(NMe2) lies too close to its quartet to be sure of its spin.", "ωB97M-V": 2.99, "PBE0-D3(BJ)": 3.03, "r²SCAN-D4": 3.08, "B2GP-PLYP-D3(BJ)": 3.16, "CCSD(T)": 3.29}, {"member": "e⁻ + Ti(NEtMe)2 → Ti(NEtMe) + NEtMe⁻ (X = NEtMe, ethylmethylamido)", "note": "The doublet of Ti(NEtMe) lies too close to its quartet to be sure of its spin.", "ωB97M-V": 2.92, "PBE0-D3(BJ)": 2.96, "r²SCAN-D4": 2.99, "B2GP-PLYP-D3(BJ)": 3.08}, {"member": "e⁻ + Ti(NEt2)2 → Ti(NEt2) + NEt2⁻ (X = NEt2, diethylamido)", "note": "The doublet of Ti(NEt2) lies too close to its quartet to be sure of its spin. In B2GP-PLYP-D3(BJ), Ti(NEt2) slid away from the electronic state that it started in.", "ωB97M-V": 2.81, "PBE0-D3(BJ)": 2.84, "r²SCAN-D4": 2.82, "B2GP-PLYP-D3(BJ)": 2.98}, {"member": "e⁻ + Ti(OMe)2 → Ti(OMe) + OCH3⁻ (X = OMe, methoxo)", "note": "The methods disagree on the spin of Ti(OMe): the doublet is lower in ωB97M-V, by up to 0.06 eV. The relaxed Ti(OMe) is taken as the quartet in every method.", "ωB97M-V": 3.41, "PBE0-D3(BJ)": 3.39, "r²SCAN-D4": 3.45, "B2GP-PLYP-D3(BJ)": 3.63, "CCSD(T)": 3.73}, {"member": "e⁻ + Ti(OEt)2 → Ti(OEt) + OEt⁻ (X = OEt, ethoxo)", "note": "The methods disagree on the spin of Ti(OEt): the doublet is lower in ωB97M-V, by up to 0.07 eV. The relaxed Ti(OEt) is taken as the quartet in every method.", "ωB97M-V": 3.3, "PBE0-D3(BJ)": 3.28, "r²SCAN-D4": 3.31, "B2GP-PLYP-D3(BJ)": 3.5, "CCSD(T)": 3.62}, {"member": "e⁻ + Ti(OiPr)2 → Ti(OiPr) + OiPr⁻ (X = OiPr, isopropoxo)", "note": "The methods disagree on the spin of Ti(OiPr): the doublet is lower in ωB97M-V, by up to 0.08 eV. The relaxed Ti(OiPr) is taken as the quartet in every method.", "ωB97M-V": 3.24, "PBE0-D3(BJ)": 3.22, "r²SCAN-D4": 3.23, "B2GP-PLYP-D3(BJ)": 3.44}, {"member": "e⁻ + Ti(OtBu)2 → Ti(OtBu) + OtBu⁻ (X = OtBu, tert-butoxo)", "note": "The methods disagree on the spin of Ti(OtBu): the quartet is lower in PBE0-D3(BJ) and r²SCAN-D4, by up to 0.25 eV. The relaxed Ti(OtBu) is taken as the doublet in every method. In the reference determinant of B2GP-PLYP-D3(BJ), Ti(OtBu) is a mixture of spins (⟨S²⟩ is 1.40, against 0.75 for a pure doublet), which makes B2GP-PLYP-D3(BJ) less sure.", "ωB97M-V": 3.16, "PBE0-D3(BJ)": 3.42, "r²SCAN-D4": 3.5, "B2GP-PLYP-D3(BJ)": 3.46}, {"member": "e⁻ + Ti(SH)2 → Ti(SH) + SH⁻ (X = SH, sulfanyl)", "ωB97M-V": 1.48, "PBE0-D3(BJ)": 1.49, "r²SCAN-D4": 1.51, "B2GP-PLYP-D3(BJ)": 1.59, "CCSD(T)": 1.63}], "agreement": {"margin": 0.05, "all methods": {"on_each_member's_sign": {"agree": 15, "disagree": 0}, "on_each_pair's_order": {"agree": 93, "disagree": 6, "too_close_to_tell": 6}}, "PBE0-D3(BJ) against ωB97M-V": {"on_each_member's_sign": {"agree": 15, "disagree": 0}, "on_each_pair's_order": {"agree": 96, "disagree": 2, "too_close_to_tell": 7}, "mean_difference": 0.0153, "mean_absolute_difference_as_percent_of_the_mean_size": 1.7, "mean_absolute_difference_in_changes_between_members_as_percent_of_their_mean_size": 7.3}, "r²SCAN-D4 against ωB97M-V": {"on_each_member's_sign": {"agree": 15, "disagree": 0}, "on_each_pair's_order": {"agree": 97, "disagree": 4, "too_close_to_tell": 4}, "mean_difference": 0.0353, "mean_absolute_difference_as_percent_of_the_mean_size": 2.6, "mean_absolute_difference_in_changes_between_members_as_percent_of_their_mean_size": 10.9}, "B2GP-PLYP-D3(BJ) against ωB97M-V": {"on_each_member's_sign": {"agree": 15, "disagree": 0}, "on_each_pair's_order": {"agree": 94, "disagree": 3, "too_close_to_tell": 8}, "mean_difference": 0.143, "mean_absolute_difference_as_percent_of_the_mean_size": 5.6, "mean_absolute_difference_in_changes_between_members_as_percent_of_their_mean_size": 10.2}, "CCSD(T) against ωB97M-V": {"on_each_member's_sign": {"agree": 10, "disagree": 0}, "on_each_pair's_order": {"agree": 42, "disagree": 1, "too_close_to_tell": 2}, "mean_difference": 0.192, "mean_absolute_difference_as_percent_of_the_mean_size": 8.0, "mean_absolute_difference_in_changes_between_members_as_percent_of_their_mean_size": 8.8}}}, {"quantity": "the threshold at 0 K of dissociative ionisation, in eV", "methods_and_checks": ["A threshold is the least energy that an electron has to bring for the parts at rest, with no barrier or resonance calculated, and a negative one means that the step gives out energy. Single points in PySCF, in a triple-zeta basis with diffuse functions (quadruple zeta for CCSD(T)), on ωB97X-D3(BJ) structures, with a shared spin–orbit shift and, unless the value is vertical, zero-point energy. A member may never have been made. Each ion has the lowest form that any start reached. Other isomers weren't searched for, and may lie lower. The check that follows covers only the members that are marked as within it. On 16 measured thresholds of dissociative ionisation (of halomethanes, three hydrides and three carbonyls), ωB97M-V is off by a mean of 0.25 eV (2.1%), which passes the limit of 3% that was set beforehand, as do its trends."], "members": [{"member": "e⁻ + TiCp2 → TiCp⁺ + Cp + 2 e⁻ (X = Cp)", "ωB97M-V": 10.28, "PBE0-D3(BJ)": 10.23, "r²SCAN-D4": 10.21, "B2GP-PLYP-D3(BJ)": 10.42}, {"member": "e⁻ + TiH2 → TiH⁺ + H + 2 e⁻ (X = H)", "ωB97M-V": 9.25, "PBE0-D3(BJ)": 9.24, "r²SCAN-D4": 9.44, "B2GP-PLYP-D3(BJ)": 9.18, "CCSD(T)": 9.35}, {"member": "e⁻ + TiMe2 → TiMe⁺ + CH3 + 2 e⁻ (X = Me)", "ωB97M-V": 8.98, "PBE0-D3(BJ)": 9.05, "r²SCAN-D4": 9.13, "B2GP-PLYP-D3(BJ)": 8.97, "CCSD(T)": 9.19}, {"member": "e⁻ + TiF2 → TiF⁺ + F + 2 e⁻ (X = F)", "ωB97M-V": 13.21, "PBE0-D3(BJ)": 13.26, "r²SCAN-D4": 13.58, "B2GP-PLYP-D3(BJ)": 13.34, "CCSD(T)": 13.51}, {"member": "e⁻ + TiBr2 → TiBr⁺ + Br + 2 e⁻ (X = Br)", "note": "In r²SCAN-D4, TiBr⁺ slid away from the electronic state that it started in.", "ωB97M-V": 11.19, "PBE0-D3(BJ)": 11.34, "r²SCAN-D4": 11.4, "B2GP-PLYP-D3(BJ)": 11.37, "CCSD(T)": 11.48}, {"member": "e⁻ + TiI2 → TiI⁺ + I + 2 e⁻ (X = I)", "note": "The spin–orbit shift, which is only rough for a transition metal's ions, is 0.31 eV for this value.", "ωB97M-V": 10.34, "PBE0-D3(BJ)": 10.44, "r²SCAN-D4": 10.46, "B2GP-PLYP-D3(BJ)": 10.46, "CCSD(T)": 10.46}, {"member": "e⁻ + Ti(NH2)2 → Ti(NH2)⁺ + NH2 + 2 e⁻ (X = NH2, amido)", "ωB97M-V": 10.19, "PBE0-D3(BJ)": 10.23, "r²SCAN-D4": 10.36, "B2GP-PLYP-D3(BJ)": 10.28, "CCSD(T)": 10.49}, {"member": "e⁻ + Ti(NMe2)2 → Ti(NMe2)⁺ + NMe2 + 2 e⁻ (X = NMe2, dimethylamido)", "note": "ωB97M-V is 0.45 eV from CCSD(T) for this value, so the main value is unsure. In B2GP-PLYP-D3(BJ), Ti(NMe2)⁺ slid away from the electronic state that it started in.", "ωB97M-V": 9.26, "PBE0-D3(BJ)": 9.32, "r²SCAN-D4": 9.34, "B2GP-PLYP-D3(BJ)": 9.51, "CCSD(T)": 9.72}, {"member": "e⁻ + Ti(NEtMe)2 → Ti(NEtMe)⁺ (rearranged) + NEtMe + 2 e⁻ (X = NEtMe, ethylmethylamido)", "note": "Ti(NEtMe)⁺ has 1 new Ti–C contact at a bonding distance (2.37 Å). So this value isn't comparable with an intact ion's.", "ωB97M-V": 9.04, "PBE0-D3(BJ)": 9.09, "r²SCAN-D4": 9.17, "B2GP-PLYP-D3(BJ)": 9.24}, {"member": "e⁻ + Ti(NEt2)2 → Ti(NEt2)⁺ (rearranged) + NEt2 + 2 e⁻ (X = NEt2, diethylamido)", "note": "Ti(NEt2)⁺ has 2 new Ti–C contacts at a bonding distance (2.61 Å). So this value isn't comparable with an intact ion's.", "ωB97M-V": 8.93, "PBE0-D3(BJ)": 8.96, "r²SCAN-D4": 9.02, "B2GP-PLYP-D3(BJ)": 9.13}, {"member": "e⁻ + Ti(OMe)2 → Ti(OMe)⁺ + OCH3 + 2 e⁻ (X = OMe, methoxo)", "ωB97M-V": 10.92, "PBE0-D3(BJ)": 10.87, "r²SCAN-D4": 10.87, "B2GP-PLYP-D3(BJ)": 11.1, "CCSD(T)": 11.27}, {"member": "e⁻ + Ti(OEt)2 → Ti(OEt)⁺ + OEt + 2 e⁻ (X = OEt, ethoxo)", "note": "ωB97M-V is 0.37 eV from CCSD(T) for this value, so the main value is unsure. OEt keeps 1 imaginary mode, of up to 64i cm⁻¹, which pushing the atoms that way didn't remove.", "ωB97M-V": 10.82, "PBE0-D3(BJ)": 10.76, "r²SCAN-D4": 10.76, "B2GP-PLYP-D3(BJ)": 11.0, "CCSD(T)": 11.19}, {"member": "e⁻ + Ti(OiPr)2 → Ti(OiPr)⁺ + OiPr + 2 e⁻ (X = OiPr, isopropoxo)", "ωB97M-V": 10.88, "PBE0-D3(BJ)": 10.81, "r²SCAN-D4": 10.79, "B2GP-PLYP-D3(BJ)": 11.04}, {"member": "e⁻ + Ti(OtBu)2 → Ti(OtBu)⁺ + OtBu + 2 e⁻ (X = OtBu, tert-butoxo)", "ωB97M-V": 10.89, "PBE0-D3(BJ)": 10.8, "r²SCAN-D4": 10.77, "B2GP-PLYP-D3(BJ)": 11.05}, {"member": "e⁻ + Ti(SH)2 → Ti(SH)⁺ + SH + 2 e⁻ (X = SH, sulfanyl)", "ωB97M-V": 10.34, "PBE0-D3(BJ)": 10.4, "r²SCAN-D4": 10.53, "B2GP-PLYP-D3(BJ)": 10.4, "CCSD(T)": 10.55}], "agreement": {"margin": 0.05, "all methods": {"on_each_member's_sign": {"agree": 15, "disagree": 0}, "on_each_pair's_order": {"agree": 90, "disagree": 5, "too_close_to_tell": 10}}, "PBE0-D3(BJ) against ωB97M-V": {"on_each_member's_sign": {"agree": 15, "disagree": 0}, "on_each_pair's_order": {"agree": 95, "disagree": 0, "too_close_to_tell": 10}, "mean_difference": 0.0187, "mean_absolute_difference_as_percent_of_the_mean_size": 0.6, "mean_absolute_difference_in_changes_between_members_as_percent_of_their_mean_size": 6.5}, "r²SCAN-D4 against ωB97M-V": {"on_each_member's_sign": {"agree": 15, "disagree": 0}, "on_each_pair's_order": {"agree": 95, "disagree": 1, "too_close_to_tell": 9}, "mean_difference": 0.0873, "mean_absolute_difference_as_percent_of_the_mean_size": 1.4, "mean_absolute_difference_in_changes_between_members_as_percent_of_their_mean_size": 12.8}, "B2GP-PLYP-D3(BJ) against ωB97M-V": {"on_each_member's_sign": {"agree": 15, "disagree": 0}, "on_each_pair's_order": {"agree": 93, "disagree": 1, "too_close_to_tell": 11}, "mean_difference": 0.131, "mean_absolute_difference_as_percent_of_the_mean_size": 1.4, "mean_absolute_difference_in_changes_between_members_as_percent_of_their_mean_size": 7.4}, "CCSD(T) against ωB97M-V": {"on_each_member's_sign": {"agree": 10, "disagree": 0}, "on_each_pair's_order": {"agree": 42, "disagree": 0, "too_close_to_tell": 3}, "mean_difference": 0.271, "mean_absolute_difference_as_percent_of_the_mean_size": 2.6, "mean_absolute_difference_in_changes_between_members_as_percent_of_their_mean_size": 9.7}}}, {"quantity": "the threshold at 0 K of dissociative attachment, with the electron on what remains, in eV", "methods_and_checks": ["A threshold is the least energy that an electron has to bring for the parts at rest, with no barrier or resonance calculated, and a negative one means that the step gives out energy. Single points in PySCF, in a triple-zeta basis with diffuse functions (quadruple zeta for CCSD(T)), on ωB97X-D3(BJ) structures, with a shared spin–orbit shift and, unless the value is vertical, zero-point energy. A member may never have been made. Each ion has the lowest form that any start reached. Other isomers weren't searched for, and may lie lower. Thresholds of attachment aren't checked against measurements."], "members": [{"member": "e⁻ + TiCp2 → TiCp⁻ + Cp (X = Cp)", "note": "The methods disagree on the spin of TiCp⁻: the quintet is lower in PBE0-D3(BJ) and r²SCAN-D4, by up to 0.15 eV. The relaxed TiCp⁻ is taken as the triplet in every method. In r²SCAN-D4, TiCp⁻ slid away from the electronic state that it started in.", "ωB97M-V": 4.33, "PBE0-D3(BJ)": 4.4, "r²SCAN-D4": 4.3, "B2GP-PLYP-D3(BJ)": 4.46}, {"member": "e⁻ + TiH2 → TiH⁻ + H (X = H)", "ωB97M-V": 2.07, "PBE0-D3(BJ)": 1.98, "r²SCAN-D4": 2.05, "B2GP-PLYP-D3(BJ)": 2.02, "CCSD(T)": 1.96}, {"member": "e⁻ + TiMe2 → TiMe⁻ + CH3 (X = Me)", "ωB97M-V": 1.97, "PBE0-D3(BJ)": 2.01, "r²SCAN-D4": 2.0, "B2GP-PLYP-D3(BJ)": 1.96, "CCSD(T)": 1.91}, {"member": "e⁻ + TiF2 → TiF⁻ + F (X = F)", "ωB97M-V": 5.43, "PBE0-D3(BJ)": 5.45, "r²SCAN-D4": 5.72, "B2GP-PLYP-D3(BJ)": 5.54, "CCSD(T)": 5.5}, {"member": "e⁻ + TiBr2 → TiBr⁻ + Br (X = Br)", "ωB97M-V": 3.07, "PBE0-D3(BJ)": 3.28, "r²SCAN-D4": 3.43, "B2GP-PLYP-D3(BJ)": 3.24, "CCSD(T)": 3.14}, {"member": "e⁻ + TiI2 → TiI⁻ + I (X = I)", "ωB97M-V": 2.21, "PBE0-D3(BJ)": 2.47, "r²SCAN-D4": 2.56, "B2GP-PLYP-D3(BJ)": 2.43, "CCSD(T)": 2.26}, {"member": "e⁻ + Ti(NH2)2 → Ti(NH2)⁻ + NH2 (X = NH2, amido)", "ωB97M-V": 3.31, "PBE0-D3(BJ)": 3.37, "r²SCAN-D4": 3.49, "B2GP-PLYP-D3(BJ)": 3.39, "CCSD(T)": 3.35}, {"member": "e⁻ + Ti(NMe2)2 → Ti(NMe2)⁻ + NMe2 (X = NMe2, dimethylamido)", "ωB97M-V": 2.69, "PBE0-D3(BJ)": 2.86, "r²SCAN-D4": 3.0, "B2GP-PLYP-D3(BJ)": 2.93, "CCSD(T)": 2.94}, {"member": "e⁻ + Ti(NEtMe)2 → Ti(NEtMe)⁻ + NEtMe (X = NEtMe, ethylmethylamido)", "ωB97M-V": 2.73, "PBE0-D3(BJ)": 2.9, "r²SCAN-D4": 3.03, "B2GP-PLYP-D3(BJ)": 2.98}, {"member": "e⁻ + Ti(NEt2)2 → Ti(NEt2)⁻ + NEt2 (X = NEt2, diethylamido)", "ωB97M-V": 2.73, "PBE0-D3(BJ)": 2.9, "r²SCAN-D4": 3.01, "B2GP-PLYP-D3(BJ)": 2.99}, {"member": "e⁻ + Ti(OMe)2 → Ti(OMe)⁻ + OCH3 (X = OMe, methoxo)", "ωB97M-V": 4.1, "PBE0-D3(BJ)": 4.16, "r²SCAN-D4": 4.27, "B2GP-PLYP-D3(BJ)": 4.42, "CCSD(T)": 4.39}, {"member": "e⁻ + Ti(OEt)2 → Ti(OEt)⁻ + OEt (X = OEt, ethoxo)", "note": "OEt keeps 1 imaginary mode, of up to 64i cm⁻¹, which pushing the atoms that way didn't remove.", "ωB97M-V": 4.06, "PBE0-D3(BJ)": 4.13, "r²SCAN-D4": 4.24, "B2GP-PLYP-D3(BJ)": 4.39, "CCSD(T)": 4.38}, {"member": "e⁻ + Ti(OiPr)2 → Ti(OiPr)⁻ + OiPr (X = OiPr, isopropoxo)", "ωB97M-V": 4.17, "PBE0-D3(BJ)": 4.23, "r²SCAN-D4": 4.33, "B2GP-PLYP-D3(BJ)": 4.5}, {"member": "e⁻ + Ti(OtBu)2 → Ti(OtBu)⁻ + OtBu (X = OtBu, tert-butoxo)", "ωB97M-V": 4.21, "PBE0-D3(BJ)": 4.27, "r²SCAN-D4": 4.36, "B2GP-PLYP-D3(BJ)": 4.55}, {"member": "e⁻ + Ti(SH)2 → Ti(SH)⁻ + SH (X = SH, sulfanyl)", "ωB97M-V": 2.65, "PBE0-D3(BJ)": 2.78, "r²SCAN-D4": 2.9, "B2GP-PLYP-D3(BJ)": 2.72, "CCSD(T)": 2.65}], "agreement": {"margin": 0.05, "all methods": {"on_each_member's_sign": {"agree": 15, "disagree": 0}, "on_each_pair's_order": {"agree": 95, "disagree": 1, "too_close_to_tell": 9}}, "PBE0-D3(BJ) against ωB97M-V": {"on_each_member's_sign": {"agree": 15, "disagree": 0}, "on_each_pair's_order": {"agree": 98, "disagree": 0, "too_close_to_tell": 7}, "mean_difference": 0.0973, "mean_absolute_difference_as_percent_of_the_mean_size": 3.3, "mean_absolute_difference_in_changes_between_members_as_percent_of_their_mean_size": 8.4}, "r²SCAN-D4 against ωB97M-V": {"on_each_member's_sign": {"agree": 15, "disagree": 0}, "on_each_pair's_order": {"agree": 95, "disagree": 1, "too_close_to_tell": 9}, "mean_difference": 0.197, "mean_absolute_difference_as_percent_of_the_mean_size": 6.2, "mean_absolute_difference_in_changes_between_members_as_percent_of_their_mean_size": 12.4}, "B2GP-PLYP-D3(BJ) against ωB97M-V": {"on_each_member's_sign": {"agree": 15, "disagree": 0}, "on_each_pair's_order": {"agree": 96, "disagree": 1, "too_close_to_tell": 8}, "mean_difference": 0.186, "mean_absolute_difference_as_percent_of_the_mean_size": 5.9, "mean_absolute_difference_in_changes_between_members_as_percent_of_their_mean_size": 12.7}, "CCSD(T) against ωB97M-V": {"on_each_member's_sign": {"agree": 10, "disagree": 0}, "on_each_pair's_order": {"agree": 42, "disagree": 0, "too_close_to_tell": 3}, "mean_difference": 0.092, "mean_absolute_difference_as_percent_of_the_mean_size": 4.0, "mean_absolute_difference_in_changes_between_members_as_percent_of_their_mean_size": 13.5}}}]}